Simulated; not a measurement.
{"formula": "CrFeAs4", "space_group": "P2/m", "property": "orbital make-up of the electronic states", "method": {"name": "r²SCAN, with Löwdin's projections of the states", "program": "our DFT code", "known_error": "In our tests on 61 crystals, our DFT code and VASP agreed within 0.05 eV on a centre and 1 point on a share nine times in ten, but another choice of orbitals often changes a share by 10 to 60% of itself, and typically moves a centre by 0.1 eV, or by 0.3 for an early metal's d and 0.7 for a metal's p."}, "notes": ["Our DFT code projects the states on free atoms' orbitals, made orthogonal by Löwdin's method, and our own script averages over energy, so counts and shares are approximate.", "A shell's centre is the mean energy of the middle 80% of its filled states, over all its element's atoms, and its marks are the means around their 10% and 90% points. Its count includes its share of the bonds, so a formally empty shell has one too.", "Energies are from the Fermi level, and states are counted down to −12 eV, or −17 for Cr 3d, As 4s and As 4p. A shell may have gaps between its marks, so its centre is a mean and needn't be a level. Weight in a distant band can pull a mark far out, and the centre too.", "Densities of states are of both spins, and are converged to about 5%, except beside narrow peaks and in dips. Those at the Fermi level are averaged over about 0.1 eV, so beside a steep edge they take in its tail.", "The rest of the states lies in shells that aren't named, such as most elements' outer s, or in no orbital, as between the atoms. Most metals' empty p shells aren't projected on, so their neighbours' counts and shares take in part of that weight.", "The remaining notes are on the crystal's structure and ground state.", "r²SCAN puts the magnetic metals Cr, Fe and Co too low in energy beside many of their compounds, so one that has been made can seem unstable, most of all where that element is among its competing phases.", "r²SCAN can give a metal moments that are too large, or that the real one lacks, and can choose the wrong order."], "values": {"filled_shells": {"Cr 3d": {"electrons_per_atom": 5.0, "centre_eV": -1.84, "lower_mark_eV": -4.8, "upper_mark_eV": -0.5}, "Fe 3d": {"electrons_per_atom": 6.9, "centre_eV": -1.73, "lower_mark_eV": -3.9, "upper_mark_eV": -0.5}, "As 4s": {"electrons_per_atom": 1.7, "centre_eV": -10.89, "lower_mark_eV": -13.2, "upper_mark_eV": -6.3}, "As 4p": {"electrons_per_atom": 3.4, "centre_eV": -3.3, "lower_mark_eV": -7.3, "upper_mark_eV": -1.0}}, "states_at_the_fermi_level_per_eV_per_atom": 0.36, "mean_states_per_eV_per_atom_in_ranges_from_the_fermi_level": {"−1.5 to 0 eV": 0.93, "−0.3 to 0 eV": 0.49, "0 to 0.3 eV": 0.13, "0 to 1.5 eV": 0.33}, "shares_at_the_fermi_level_percent": {"Cr 3d": 49, "As 4p": 28, "Fe 3d": 19, "As 4s": 1, "the rest": 2}, "states_at_the_fermi_level_per_eV_per_atom_of_its_element": {"Cr 3d": 1.06, "Fe 3d": 0.41, "As 4s": 0.008, "As 4p": 0.15}}, "structure": {"cell": {"a": 5.363, "b": 2.978, "c": 6.18, "beta": 89.89}, "sites": [["Cr", "1a", 0, 0, 0], ["Fe", "1h", 0.5, 0.5, 0.5], ["As", "2m", 0.1821, 0, 0.3759], ["As", "2n", 0.3356, 0.5, 0.8604]], "relaxed_in": "r²SCAN", "starting_structure": "a calculated one from the Materials Project"}, "ground_state": {"method": "r²SCAN", "program": "our DFT code", "energy_above_hull_meV_per_atom": 28, "magnetic_order": "antiferromagnetic"}, "notes_on_the_results": {"notes": ["Within 1.5 eV of the Fermi level the density of states, per eV and atom and averaged over about 0.1 eV, is highest (1.52) at −1.45 eV. Within 1.5 eV of the Fermi level it is lowest (0.093) at +0.20 eV."]}, "run_times": {"this_property": ["Our DFT code, r²SCAN single point with density of states (12 atoms, 294 k-points, 1,584-point k-mesh for the density of states, spin-polarised): 4.1 min on 16 vCPUs (AMD EPYC)."]}}